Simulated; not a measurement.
{"film": "amorphous In–Ga oxide (In:Ga = 1:1)", "defect": "one added H", "method": "Plane-wave PAW DFT in VASP 6.6.1, with the potentials In_d, Ga_d_GW, Zn, O and H, at 450 eV, in a periodic amorphous cell of about 72 metal atoms, made self-consistent at the one k-point (¼, ¼, ¼). Each run begins with a rough one in PBEsol, which in a charged cell gives a BRMIX warning, as it starts from neutral atoms. Every run is a single point at a structure that r²SCAN relaxed in our DFT code, in a cell that a learned potential had quenched. A defect's structure is a minimum from a search about one site. It needn't be the lowest there, nor its charge the stable one. The cell has one defect for about 100 O, and a uniform background cancels any charge. Its O are matched to the perfect film's by the least movement, which also names any vacant site, and a distance from the defect is from the nearest of that site and its H. r²SCAN and LAK are meta-GGAs, and HSE06 is a screened hybrid. A quadrupole coupling, as NMR sees it, is C_Q = eQV_zz/h, where V_zz is the largest principal value in size of the electric field gradient at the nucleus, with the atoms at rest and no spin. η is that tensor's asymmetry, from 0 to 1, and near 1 the sign of C_Q means little. Q is 2.85783 for ²H, −25.58 for ¹⁷O, 772 for ¹¹⁵In, 107 for ⁷¹Ga and 122 for ⁶⁷Zn, in mb (Pyykkö, Mol. Phys. 116, 1328, 2018), the last good to 8%. The cores are frozen, so their polarisation is left out. The atoms described are any H, any hydroxyl's O, the nearest metal to any H on metal and, where electrons are trapped, the nearby metal or pair of metals whose spheres gain most s electrons in r²SCAN. Beside an H, those must also match the metals that hold the electrons in our DFT code. If that leaves no O or no metal, the most changed one is added, which is that within 4 Å whose 1s level the defect moves most, up or down. In, Ga and Zn count as bonded to O within 2.65, 2.35 and 2.5 Å, and to H within 2.45, 2.2 and 2.25, and H to O within 1.3.", "film's_making": "The film is modelled by 8 cubic, periodic and stoichiometric cells of 180 atoms, with no surface and no hydrogen of their own. A learned potential cooled each from a melt, at 10 K/ps from 1,900 to 700 K, at no pressure. r²SCAN relaxed the cells to zero pressure, though a cube keeps a shear stress of about 1 GPa, and aged them: it put a vacancy (neutral, and +2) or a proton at each O, or a hydride beside each metal atom, relaxed, undid that and relaxed again, and kept any form that was over 0.04 eV lower with no O–O or metal–metal bond. A wider search can still find lower ones. A sputtered or ALD film isn't made so, and its structure may differ.", "known_errors": "Against PySCF's r²SCAN with all electrons in 11 small molecules, the gradients at In, Ga and Zn were on average 10 to 12% too small with the usual potentials, and 2 to 4% with semicore ones, which free the next s and p shells. With either they were about 4% too small at O, and 3% too large at H. In four cells of amorphous InGaZnO₄, semicore potentials raised In's by 10%, Ga's by 9% and Zn's by 4%. No value here is corrected for that. In five defects' cells with the usual potentials, a cutoff of 600 eV or four k-points moved an element's in r²SCAN by under 1% on average. No larger cell was tried, and no second code has repeated a film.", "lab_check": "Against seven measured couplings of Zn, Ga and O in crystalline oxides and hydroxides, r²SCAN's median miss was 20%, which misses our bar of 15%, LAK's 20% and HSE06's 18%. r²SCAN's were 20 to 26% too small at three Ga, 43% at the one Zn, and up to 17% too large at three O. With semicore potentials, which we tried afterwards, its median miss was 18%. We found none at In or H, or in a film.", "series": "Quadrupole couplings: added H atoms in amorphous In–Ga oxide (In:Ga = 1:1)", "cell": {"name": "cell 1, site 78", "atoms_with_no_defect": "In36 Ga36 O108", "side_Å": 13.14, "film's_density_g/cm³": 6.02}, "charge": "−1", "hydrogen_is": "a hydroxyl", "atoms_within_4_Å_of_the_defect_or_described_below,_by_their_numbers_in_this_cell,_xyz_in_Å": "H 180: 0.00 0.00 0.00; O 78: 0.76 0.16 -0.60; O 130: -1.75 -0.59 0.35; Ga 57: 2.49 0.06 0.53; In 32: 0.57 -1.74 -1.80; O 81: 1.56 -0.77 1.91; Ga 37: -2.41 -0.26 -1.38; O 79: 0.26 -2.88 -0.13; O 95: -1.04 -0.63 -2.68; O 178: 1.27 2.44 1.45; O 176: -0.67 1.05 2.90; In 9: -2.14 -0.29 2.32; In 6: -0.02 1.27 -3.07; O 85: 2.94 -1.52 -0.41; Ga 43: -0.42 2.70 1.95; O 87: -2.18 1.59 -2.04; In 19: -1.71 -2.90 0.58; O 93: 3.10 1.53 -0.43; In 5: 1.95 -2.70 1.08; O 154: -1.13 -2.15 2.61; Ga 36: 1.01 0.03 3.53; O 155: -1.96 2.99 1.01; O 121: 0.02 3.71 -1.05; In 35: 1.89 3.35 -0.31; O 103: -2.90 -2.32 -1.28; In 0: 2.90 1.31 -2.81", "about_this_form": ["Its H is bonded as at charge +1, and metals nearby trap the two further electrons. Except in Ga-rich films with no In, such forms nearly always lie over their site's form at +1 in HSE06, even with the Fermi level at the conduction edge."], "nuclei": [{"nucleus": "²H of atom 180", "is": "a hydroxyl's H", "neighbours_(and_how_many_O_each_metal_has)": "nearest O at 0.980 and 1.88 Å; its O has Ga at 2.06 Å (5 O), In at 2.25 Å (5 O)", "C_Q_MHz": {"r²SCAN": 0.25, "LAK": 0.249, "HSE06": 0.252}, "η": {"r²SCAN": 0.04, "LAK": 0.04, "HSE06": 0.04}}, {"nucleus": "¹⁷O of atom 78", "is": "a hydroxyl's O", "neighbours_(and_how_many_O_each_metal_has)": "Ga at 2.06 Å (5 O), In at 2.25 Å (5 O); H at 0.980 Å", "from_the_defect_Å": 0.98, "in_the_perfect_film": "In at 2.06 Å (6 O), In at 2.06 Å (5 O), In at 2.19 Å (5 O)", "moved_from_there_Å": 1.79, "in_the_perfect_film_in_r²SCAN": {"C_Q_MHz": 4.79, "η": 0.44}, "C_Q_MHz": {"r²SCAN": -5.09, "LAK": -5.39, "HSE06": -5.12}, "η": {"r²SCAN": 0.64, "LAK": 0.56, "HSE06": 0.67}}, {"nucleus": "¹¹⁵In of atom 0", "is": "a metal with a share of the trapped electrons", "neighbours": "O at 2.12, 2.34, 2.34, 2.40 and 2.43 Å; nearest metal In at 2.93 Å", "from_the_defect_Å": 4.24, "in_the_perfect_film": "O at 2.06, 2.09, 2.19, 2.25, 2.29 and 2.36 Å; nearest metal Ga at 3.12 Å", "moved_from_there_Å": 0.3, "s_electrons_gained_in_r²SCAN": 0.14, "in_the_perfect_film_in_r²SCAN": {"C_Q_MHz": -237, "η": 0.1}, "C_Q_MHz": {"r²SCAN": -265, "LAK": -276, "HSE06": -283}, "η": {"r²SCAN": 0.47, "LAK": 0.45, "HSE06": 0.45}}, {"nucleus": "¹¹⁵In of atom 6", "is": "a metal with a share of the trapped electrons", "neighbours": "O at 2.11, 2.20, 2.27 and 2.41 Å; nearest metal In at 2.93 Å", "from_the_defect_Å": 3.32, "in_the_perfect_film": "O at 2.03, 2.06, 2.15, 2.17 and 2.21 Å; nearest metal Ga at 3.17 Å", "moved_from_there_Å": 0.44, "s_electrons_gained_in_r²SCAN": 0.09, "in_the_perfect_film_in_r²SCAN": {"C_Q_MHz": 263, "η": 0.81}, "C_Q_MHz": {"r²SCAN": 302, "LAK": 307, "HSE06": 319}, "η": {"r²SCAN": 0.13, "LAK": 0.04, "HSE06": 0.1}}], "other_atoms_within_4_Å": {"columns": "the atom (and its neighbours), its distance from the defect in Å, C_Q in MHz in the perfect film in r²SCAN, the same here in r²SCAN, LAK and HSE06, and η here in r²SCAN", "rows": ["O 130 (In2Ga) 1.88 -5.15 -4.77 -4.45 -5.00 0.56", "Ga 57 (5 O, was 4 O) 2.54 17.4 -22.0 -22.4 -22.9 0.14", "In 32 (5 O) 2.57 181 -145 -144 -153 0.58", "O 81 (InGa2) 2.58 5.56 6.12 5.76 6.34 0.46", "Ga 37 (5 O) 2.79 -17.9 17.4 17.4 18.0 0.82", "O 79 (In3) 2.89 5.17 4.69 4.31 4.95 0.29", "O 95 (In3Ga) 2.94 -2.33 -2.22 -2.17 -2.20 0.76", "O 178 (InGa2) 3.11 -4.28 -4.34 -4.18 -4.43 0.67", "O 176 (In2Ga2) 3.16 3.52 3.30 3.15 3.39 0.33", "In 9 (5 O) 3.17 178 -188 -186 -197 0.83", "O 85 (InGa2) 3.33 3.70 4.44 4.17 4.61 0.72", "Ga 43 (4 O) 3.35 -24.4 -23.6 -23.5 -24.5 0.69", "O 87 (In3Ga) 3.39 1.45 2.18 2.02 2.34 0.15", "In 19 (6 O) 3.42 216 255 252 267 0.40", "O 93 (In2Ga2) 3.48 2.82 1.97 1.88 2.10 0.56", "In 5 (5 O) 3.50 -150 -160 -158 -170 0.84", "O 154 (In2Ga) 3.57 5.64 5.88 5.53 6.10 0.60", "Ga 36 (5 O) 3.68 12.6 16.7 16.8 17.3 0.16", "O 155 (InGa2) 3.72 5.83 5.85 5.40 6.09 0.50", "O 121 (In3) 3.85 4.57 4.63 4.23 4.92 0.66", "In 35 (5 O) 3.86 343 285 281 299 0.70", "O 103 (InGa3) 3.93 -3.55 -3.29 -3.18 -3.35 0.60"]}, "run_times": ["r²SCAN ground state, with core levels and field gradients, in VASP, 2 runs (180 to 181 atoms): 505 to 832 s each on 16 vCPUs (AMD EPYC).", "LAK ground state, with core levels and field gradients, in VASP (181 atoms): 881 s on 16 vCPUs (Intel Xeon).", "HSE06 ground state, with core levels and field gradients, in VASP (181 atoms): 2,342 s on 16 vCPUs (AMD EPYC)."]}